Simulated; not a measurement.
{"material": "amorphous Ge₂₁Sb₁₀Se₆₀Te₉", "nominal_atomic_percent": {"Ge": 21.0, "Sb": 10.0, "Se": 60.0, "Te": 9.0}, "how_its_cells_were_made": "A learned potential (a NEP) cooled 6 melts of about 100 atoms (starting temperature 1200 K) at 0.7 K/ps, under 0.3 GPa, and another, PET-MAD, annealed them. VASP, in r²SCAN+rVV10 without spin, then relaxed each glass's atoms and volume at 0 K. The melts were cooled under a load, which was chosen to bring six trial glasses near their measured densities. So fast a quench leaves more disorder than a real glass has, and the composition may really crystallise or unmix.", "cell": "Number 5 of 6. One cell's values scatter about the glass's.", "atoms_in_the_cell": {"Ge": 21, "Sb": 10, "Se": 60, "Te": 9}, "structure": {"method": "A learned potential's quench, last relaxed in r²SCAN+rVV10 by our DFT code.", "cubic_cell_side_angstrom": 14.635, "positions_angstrom": {"Ge": [[1.61, 9.93, 1.11], [8.14, 14.23, 0.19], [1.62, 3.8, 4.61], [8.38, 7.31, 6.08], [11.21, 10.74, 10.59], [7.82, 3.55, 10.0], [4.06, 9.57, 8.9], [4.37, 5.89, 12.29], [3.46, 10.64, 4.18], [13.42, 2.66, 12.38], [3.88, 12.68, 6.67], [13.95, 7.67, 2.86], [11.66, 13.91, 0.8], [13.75, 2.97, 6.25], [4.15, 1.39, 5.21], [13.95, 10.1, 8.1], [7.65, 1.63, 3.33], [1.49, 7.75, 10.86], [5.12, 2.49, 11.21], [10.38, 11.97, 7.3], [3.65, 13.86, 12.71]], "Sb": [[13.34, 5.39, 0.15], [11.12, 3.9, 9.63], [4.44, 13.93, 1.67], [7.03, 10.28, 6.01], [11.28, 2.09, 2.97], [12.86, 10.82, 4.69], [10.33, 6.92, 1.89], [1.0, 3.14, 9.87], [0.45, 12.98, 14.35], [8.67, 4.0, 5.79]], "Se": [[10.68, 12.09, 1.97], [14.27, 8.62, 5.02], [4.3, 8.48, 4.97], [11.52, 9.9, 6.79], [13.92, 8.16, 11.71], [3.65, 3.62, 5.83], [2.48, 7.16, 12.92], [1.65, 11.54, 2.84], [5.62, 3.39, 9.06], [9.54, 12.07, 9.51], [8.32, 8.75, 4.2], [13.4, 5.33, 2.8], [3.36, 0.28, 7.17], [10.74, 8.49, 9.97], [5.46, 6.44, 10.24], [6.49, 1.06, 5.33], [8.07, 8.8, 7.87], [1.79, 12.5, 12.18], [12.76, 13.61, 13.33], [5.15, 11.68, 8.45], [14.41, 10.46, 14.39], [8.63, 8.49, 0.63], [1.99, 4.3, 2.29], [1.36, 6.32, 9.05], [4.31, 3.98, 2.1], [11.74, 13.71, 6.42], [11.52, 2.54, 5.59], [7.34, 14.0, 12.62], [3.39, 3.7, 12.28], [9.53, 0.32, 3.8], [14.16, 4.66, 11.35], [0.17, 5.11, 6.02], [6.45, 1.11, 1.24], [9.06, 5.5, 10.29], [6.11, 6.14, 13.9], [13.06, 0.07, 2.51], [7.26, 2.76, 12.18], [10.77, 5.42, 14.47], [1.46, 7.68, 1.8], [9.29, 2.26, 8.66], [4.28, 0.33, 10.7], [8.51, 12.42, 5.94], [2.11, 11.2, 6.3], [13.61, 2.79, 0.12], [11.18, 2.32, 11.7], [10.08, 0.93, 0.09], [3.16, 0.69, 14.5], [3.44, 8.0, 7.11], [3.01, 0.81, 3.23], [13.31, 11.55, 9.96], [5.04, 12.44, 4.58], [0.37, 1.14, 11.52], [12.23, 8.71, 1.6], [1.94, 9.95, 9.93], [3.71, 10.07, 14.61], [6.69, 5.66, 6.2], [9.41, 8.61, 13.07], [13.69, 2.02, 8.41], [0.42, 1.75, 4.71], [10.35, 5.96, 6.05]], "Te": [[8.4, 4.03, 2.85], [10.86, 10.81, 13.15], [8.22, 11.88, 1.28], [5.69, 8.91, 10.84], [14.16, 12.76, 6.28], [5.64, 12.23, 13.33], [13.08, 7.59, 9.37], [5.03, 6.41, 1.53], [5.22, 9.86, 2.01]]}}, "density": {"method": "The volume that VASP's r²SCAN+rVV10 gave after the learned potential's quench.", "known_error": "It was about 4% under the measured density in 32 chalcogenide glasses and films.", "g_per_cm3": 4.57}, "thermal_conductivity": {"method": "Calculated by the harmonic theory of Allen and Feldman, in r²SCAN+rVV10 without spin, by our plane-wave PAW DFT code. That relaxed the cell's atoms again at its volume, to 0.003 eV/Å, and found its force constants by perturbation theory, at 300 eV and Γ. They were interpolated to 4×4×4 wavevectors, with the long-ranged forces of the Born charges. A mode's diffusivity sums its couplings to the others by the heat flux, and we gave that sum's delta function a Gaussian's standard deviation of 0.36 meV, which is four spacings of the lower half of the modes. The modes have Bose–Einstein statistics, and the structure is frozen at every temperature. Anharmonicity, the long free paths of sound waves, any electrons' heat and a film's interfaces are left out.", "known_error": "It usually reads low, and it failed its check on changes. For about 35 chalcogenide glasses and films at room temperature, it gave a median of about 0.75 of the measured value, and 0.6 to 1.15 for eight in ten. Most bulk selenides read about 0.7, as did Ge₂Sb₂Te₅, the best-measured film, while one laboratory's films and two Te-rich glasses mostly read high. It followed the changes among bulk Ge–Ga–Se glasses, but among like tellurides it did worse than assuming none. Other temperatures are unchecked, and many such glasses soften or crystallise below 600 K.", "at_300_k_w_per_m_k": 0.13, "along_x_y_and_z_at_300_k_w_per_m_k": [0.139, 0.122, 0.128], "by_temperature_w_per_m_k": {"100 K": 0.118, "150 K": 0.124, "200 K": 0.127, "250 K": 0.129, "300 K": 0.13, "400 K": 0.131, "500 K": 0.131, "600 K": 0.131}}, "dielectric_response": {"method": "Perturbation theory in r²SCAN+rVV10 by our DFT code, on one shifted k-point, with the ions' part from the harmonic modes at Γ. One soft mode can dominate that part in a cell.", "known_error": "These weren't checked against measurements, and defect levels in a quenched cell's gap can inflate them. In 99 chalcogenide cells the electronic constant was a median 6% above that of a method in VASP, and the static one 9%.", "electronic_dielectric_constant": 7.75, "static_dielectric_constant": 12.5, "mean_born_charges_e": {"Ge": 2.44, "Sb": 2.6, "Se": -1.3, "Te": 0.1}}, "run_times": ["r²SCAN+rVV10 relaxation, perturbation theory with a field and Allen–Feldman sums in our DFT code (100 atoms): 1,522 s on 16 vCPUs (AMD EPYC)."]}